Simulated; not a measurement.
{"step": "CH3CH2CH* → CH3CH2C* + H*", "face": "Ir(100)", "about": "Part of a network of reactions for the thermal atomic layer deposition of Ir on itself. The slab was cut from the crystal at rev-vdW-DF2's lattice (a = 3.859 Å), and is 7.7 Å thick, with its lowest 60% of atoms held. In rev-vdW-DF2 its surface energy is 22% above that of the lowest face that was tried, (111). In rev-vdW-DF2's tests of this slab with Cl, CO and an adatom, a finer k-mesh than the energies' moved an energy of adsorption by up to 0.009 eV (0.5%), a wider cell (where the site was the same) by 0.02 eV (0.9%), and more held layers by 0.06 eV (3.3%), where the percentages are of those energies' mean size. This face is as it was cut. A real clean Ir(100) takes on a denser, nearly hexagonal top layer, which many adsorbates undo, and which wasn't calculated.", "method": "Plane-wave PAW DFT in our DFT code. rev-vdW-DF2 made the structures and vibrations, from starts that learned potentials proposed, and r²SCAN+rVV10, optB88-vdW and RPBE are single points on those structures. optB88-vdW is close kin to rev-vdW-DF2, so their agreement shows little, and RPBE has no dispersion, so it binds large fragments too weakly. A star marks what is adsorbed. Each fragment is alone in its cell on a clean face, where a film that grows is crowded and rough. Energies are electronic, with no zero-point energy unless they say so. The slab is Ir80, with its lowest 48 atoms held, in a cell of 1.19 nm² by 25 Å, with a dipole correction. Its k-mesh is 2×2 shifted for structures and 3×3 shifted for energies, which are extrapolated from a Gaussian smearing of 0.2 eV. Each energy had a search for lower electronic states. rev-vdW-DF2's also tested for a magnet, and the other methods have spin only where it found one. Wavenumbers are with the slab held still, so by the reduced mass the stretch of a bond to one of its atoms is too low, by up to about half where that atom is much the lighter. Reactants and products are each at their lowest found, and apart, from runs that aren't among those timed here. Atoms count as bonded within 1.22 times the sum of their covalent radii plus 0.1 Å, and hollows of different stacking aren't told apart.", "search": "The learned potential PET-MAD began 18 scans and 40 guesses with the bonds half made, and refined the lowest, which it also tried at 24 other places. Another learned potential climbed from 32 copies of the lowest tops. DFT tried 2 of the lowest paths, and a lower one may exist. Moves between sites and conformers are taken to be faster than the step. One calculator jumped between all these structures, which is the likely cause of any warning on its trajectory's energy.", "known_errors": ["Against 15 barriers of small molecules on Ru, Rh, Ir and NiAl, derived from measurements (three are those of functionals that match molecular beams, one of them RPBE), the mean absolute error was 0.41 eV (46% of the mean size) in rev-vdW-DF2, 0.50 (55%) in r²SCAN+rVV10, 0.35 (39%) in optB88-vdW and 0.16 (18%) in RPBE. On average rev-vdW-DF2 put the 7 from the gas 0.56 eV (77%) too low, the 5 splittings on the surface 0.29 eV (31%) too low and the 3 recombinations 0.28 eV (22%) too high. In rev-vdW-DF2, 29 differences between them of over 0.2 eV (0.87 on average) were 58% off, and 86% had the right sign. So rev-vdW-DF2 missed our pass mark (0.2 eV and 25%, with differences under 50% off and 85% right in sign). RPBE met it. Trends between faces are barely tested. No measured case had a halogen, a precursor or a large ligand, or was on Mo or a silicide.", "A random 162 steps were searched again on PET-MAD alone, about three times as hard and from another seed. In rev-vdW-DF2 its top was over 0.1 eV lower (about 14% of a typical barrier) in 24, and that much higher in 11. Only 10 of the lower ones were converged saddles that lead to the products, and those were at most 0.5 eV lower.", "As a test of the program alone, VASP made r²SCAN+rVV10 single points on the same structures for 1099 steps of smaller fragments without spin. Its barriers differed from our DFT code's by a mean 0.004 eV (0.6% of their mean size), and by at most 0.03."], "outcome": "The top is a saddle that was converged on DFT's forces, with a negative curvature along its mode. DFT relaxations from its two sides gave the structures before and after it. Those could stop at 0.05 eV/Å, so either may be a shelf and no true minimum.", "top_above_the_reactants_eV": {"rev-vdW-DF2": 0.16, "r²SCAN+rVV10": 0.1, "optB88-vdW": 0.24, "RPBE": 0.2, "range": "0.14 eV, 80% of their mean size (0.14 eV without RPBE)"}, "reaction_energy_eV": {"rev-vdW-DF2": -0.82, "r²SCAN+rVV10": -0.96, "optB88-vdW": -0.7, "RPBE": -0.71, "range": "0.26 eV, 33% of their mean size (0.26 eV without RPBE)", "signs": "agree"}, "rates": {"about": "By transition-state theory, at kT/h over the highest in free energy of the top and the two sides, with no tunnelling, diffusion or count of equivalent paths. Where two fragments meet, a constant is per site, and is to be multiplied by both coverages. The adsorbate's atoms vibrate harmonically on a rigid slab, with imaginary modes and those under 50 cm⁻¹ raised to that, which understates the entropy of what is loosely bound.", "°C": [200, 300, 400], "forward": {"rev-vdW-DF2_zero_point_change_to_the_top_eV": -0.14, "rev-vdW-DF2_prefactor_over_the_top_at_300_°C_per_s": "5.6e+12", "log10_rate_constant_per_s": {"rev-vdW-DF2": [12.6, 12.6, 12.7], "r²SCAN+rVV10": [13.0, 13.1, 13.1], "optB88-vdW": [11.7, 11.9, 12.1], "RPBE": [12.1, 12.2, 12.4], "range": [1.3, 1.2, 1.0], "range_without_RPBE": [1.3, 1.2, 1.0]}}, "backward": {"rev-vdW-DF2_zero_point_change_to_the_top_eV": -0.01, "rev-vdW-DF2_prefactor_over_the_top_at_300_°C_per_s": "5.9e+12", "log10_rate_constant_per_s": {"rev-vdW-DF2": [2.5, 4.3, 5.6], "r²SCAN+rVV10": [1.4, 3.5, 5.0], "optB88-vdW": [2.9, 4.6, 5.9], "RPBE": [3.2, 4.9, 6.1], "range": [1.8, 1.4, 1.1], "range_without_RPBE": [1.5, 1.1, 0.9]}}}, "in_rev-vdW-DF2": {"apart": {"CH3CH2CH*": "C to 2 Ir", "CH3CH2C*": "C to 4 Ir", "H*": "H to 2 Ir"}, "along_the_path": {"before": {"eV_against_the_top_on_the_structures_mesh": -0.17, "parting_C1–H2_Å": 1.1, "bonded": "C to 2 Ir"}, "top": {"eV_against_the_top_on_the_structures_mesh": 0.0, "parting_C1–H2_Å": 1.36, "bonded": "C to 2 Ir; H to 2 Ir"}, "after": {"eV_against_the_top_on_the_structures_mesh": -0.69, "parting_C1–H2_Å": 3.12, "bonded": "C to 2 Ir; H to 2 Ir"}}, "at_the_top": {"bonds_to_the_slab_Å": {"C1–Ir(s)": [2.04, 2.04], "H2–Ir(s)": [1.94, 1.94]}, "own_bonds_Å": {"C1–H2": 1.36, "C1–C3": 1.51, "C3–H4": 1.1, "C3–H5": 1.1, "C3–C6": 1.53, "C6–H7": 1.1, "C6–H8": 1.1, "C6–H9": 1.1}, "bader_charge_e": -0.21, "bader_charges_e": {"C1": -0.32, "H2": -0.06, "C3": 0.07, "H4": 0.03, "H5": 0.04, "C6": 0.03, "H7": 0.01, "H8": 0.0, "H9": 0.01}, "work_function_eV": {"clean": 5.81, "with_it": 5.27}, "d_band_centre_of_the_bonded_atoms_when_clean_eV": -2.02, "largest_move_of_a_slab_atom_Å": 0.07, "wavenumbers_cm-1": "176i 52 96 145 226 246 311 481 690 753 793 913 1017 1032 1060 1187 1232 1263 1358 1399 1436 1439 2921 2934 2956 3003 3022", "structure_Å": "C1 0.00 0.00 1.36; H2 0.00 1.36 1.23; C3 0.02 -0.11 2.87; H4 -0.90 0.35 3.27; H5 -0.04 -1.19 3.09; C6 1.27 0.49 3.52; H7 2.17 -0.01 3.16; H8 1.35 1.56 3.27; H9 1.21 0.39 4.61; Ir(s) 1.35 -0.82 0.07; Ir(s) -1.35 -0.82 0.07; Ir(s) 1.40 1.93 0.02; Ir(s) -1.40 1.93 0.02"}}, "run_times": ["a search for a fragment's poses with the learned potential PET-MAD (89 atoms): 775 s on 16 vCPUs (Intel Xeon).", "a search for a step's saddles with the learned potential PET-MAD (89 atoms): 1,034 s on 16 vCPUs (AMD EPYC).", "rev-vdW-DF2 search for a saddle and its ends in our DFT code, with the learned potential PET-MAD choosing the steps (89 atoms): 795 s on 16 vCPUs (AMD EPYC).", "rev-vdW-DF2 relaxation of a slab in our DFT code (80 atoms): 58 s on 16 vCPUs (Intel Xeon).", "rev-vdW-DF2 single point on a slab in our DFT code, with a search for lower electronic states, 3 runs (80 to 89 atoms): 29 to 641 s each on 16 vCPUs (AMD EPYC).", "r²SCAN+rVV10 single point on a slab in our DFT code, with a search for lower electronic states, 2 runs (80 to 89 atoms): 193 to 1,234 s each on 16 vCPUs (AMD EPYC, Intel Xeon).", "optB88-vdW single point on a slab in our DFT code, with a search for lower electronic states, 2 runs (80 to 89 atoms): 49 to 80 s each on 16 vCPUs (AMD EPYC).", "RPBE single point on a slab in our DFT code, with a search for lower electronic states, 2 runs (80 to 89 atoms): 56 to 137 s each on 16 vCPUs (AMD EPYC, Intel Xeon).", "searches for saddles and their ends with a learned potential, and not DFT (89 atoms): 22 s on one shared H100.", "rev-vdW-DF2 force constants of an adsorbate by finite differences in our DFT code, 2 runs (89 atoms): 672 to 683 s each on 16 vCPUs (AMD EPYC)."]}